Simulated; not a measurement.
{"formula": "La2SiO5", "space_group": "C2/c", "property": "lattice thermal conductivity", "of": {"temperature_K": 300}, "method": {"name": "the phonons' Boltzmann equation with three-phonon, four-phonon and isotope scattering, and wave-like tunnelling between branches, on forces from r²SCAN", "program": "The DFT code, phono3py 4.13 and FourPhonon 1.3, with our own scripts for the force constants", "known_error": "In our test of r²SCAN near 300 K on 44 crystals that are bonded in three dimensions, it lay typically 13% above single crystals' measured values and 50% above polycrystals', and one in ten was off by a factor of 2."}, "notes": ["The crystal is taken as perfectly ordered, and any mixing of its elements on one kind of site, as in a solid solution, would usually lower the conductivity, and greatly if their masses differ widely.", "The conductivity is a mean over directions, for the perfect lattice as it is at 0 K, whether or not that survives to this temperature.", "The force constants were fitted to the forces in 70 randomly displaced supercells, with Born charges found by perturbation theory with r²SCAN.", "The strongest bonds set the cubic forces' share, which says little of a loosely held atom.", "The carriers' medians are weighted by the heat that each mode carries, and that of the free path needn't be the product of the other two. These medians follow whichever modes still carry the heat, so more scattering can raise them.", "Branches are counted from the lowest at each wavevector.", "The phonons' mesh has 210 wavevectors, and a listed mode's share of the heat is that of all its equivalent wavevectors together. The modes nearest Γ also stand for the longer waves that the mesh misses, so their shares, and those of the lowest frequencies, depend on the mesh. The four-phonon rates are sampled at random, so the lifetime and share of a mode that is scattered mostly that way can be far off.", "Tunnelling between branches is in the conductivity, and is left out of the shares of the heat and of the medians. Tunnelling isn't calculated again for any figure in grains, with one isotope or without four-phonon scattering.", "The grains' walls are taken to scatter every phonon.", "Wavevectors q are in the reciprocal axes of the conventional cell.", "The remaining notes are on the crystal's structure and ground state.", "The gap in r²SCAN is typically 20 to 30% too narrow, by our tests."], "caution": "The crystal's structure or ground state is in some doubt; see the notes after the results.", "values": {"conductivity_W_per_m_K": 1.8, "conductivity_by_axis_W_per_m_K": {"a": 1.6, "b": 1.9, "c": 1.9}, "principal_conductivities_W_per_m_K": [1.6, 1.9, 1.9], "isotopically_pure_conductivity_W_per_m_K": 1.8, "conductivity_in_100_nm_grains_W_per_m_K": 1.5, "lattice_thermal_diffusivity_mm2_per_s": 0.89, "isochoric_heat_capacity_MJ_per_m3_K": 2.02, "heat_carriers": {"median_free_path_nm": 11, "median_speed_km_per_s": 2.2, "median_lifetime_ps": 4.7, "percent_of_heat_capacity_that_carries_half_the_heat": 1.0}, "frequency_below_which_heat_is_carried_cm-1": {"50%": 48, "90%": 215}, "percent_of_heat_by_frequency_cm-1": {"0 to 50": 53, "50 to 100": 25, "100 to 150": 7, "150 to 200": 4, "200 to 250": 2, "250 to 300": 1, "300 to 350": 2, "350 to 400": 2, "400 to 450": 1, "over 450": 4}, "percent_of_heat_by_branch": {"1": 21, "2": 23, "3": 9, "4": 11, "5": 4, "6": 3, "7 to 96": 29}, "modes_that_carry_the_most_heat": [{"branch": 2, "at": "q = (0, 0, 1/5)", "equivalent_wavevectors": 2, "frequency_cm-1": 22, "speed_km_per_s": 3.2, "lifetime_ps": 32, "percent_of_heat": 3.4}, {"branch": 2, "at": "q = (0, 1/7, 0)", "equivalent_wavevectors": 2, "frequency_cm-1": 20, "speed_km_per_s": 2.9, "lifetime_ps": 41, "percent_of_heat": 3.3}, {"branch": 1, "at": "q = (0, 1/7, 1/5)", "equivalent_wavevectors": 4, "frequency_cm-1": 27, "speed_km_per_s": 2.8, "lifetime_ps": 23, "percent_of_heat": 3.3}, {"branch": 2, "at": "q = (1/3, 0, −1/5)", "equivalent_wavevectors": 2, "frequency_cm-1": 22, "speed_km_per_s": 2.9, "lifetime_ps": 34, "percent_of_heat": 3.3}, {"branch": 4, "at": "q = (0, 0, 1/5)", "equivalent_wavevectors": 2, "frequency_cm-1": 42, "speed_km_per_s": 5.7, "lifetime_ps": 9.3, "percent_of_heat": 3.0}, {"branch": 1, "at": "q = (1/3, 1/7, −1/5)", "equivalent_wavevectors": 4, "frequency_cm-1": 29, "speed_km_per_s": 2.7, "lifetime_ps": 19, "percent_of_heat": 2.5}, {"branch": 1, "at": "q = (0, 1/7, 0)", "equivalent_wavevectors": 2, "frequency_cm-1": 16, "speed_km_per_s": 2.2, "lifetime_ps": 50, "percent_of_heat": 2.4}, {"branch": 4, "at": "q = (0, 1/7, 1/5)", "equivalent_wavevectors": 4, "frequency_cm-1": 49, "speed_km_per_s": 4.4, "lifetime_ps": 5.1, "percent_of_heat": 1.8}], "heat_capacity_weighted_anharmonic_linewidth_percent_of_frequency": 2.7, "cubic_forces_at_classical_thermal_displacements_percent_of_harmonic": 14, "four_phonon_percent_of_heat_carrying_phonons_scattering": 19, "tunnelling_percent_of_conductivity": 23}, "structure": {"cell": {"a": 14.846, "b": 7.052, "c": 11.072, "beta": 121.6}, "sites": [["La", "8f", 0.0369, 0.2495, 0.4628], ["La", "8f", 0.1461, 0.1235, 0.8313], ["Si", "8f", 0.1787, 0.4153, 0.3126], ["O", "8f", 0.0167, 0.0891, 0.8947], ["O", "8f", 0.0964, 0.5143, 0.1589], ["O", "8f", 0.118, 0.2203, 0.3124], ["O", "8f", 0.1913, 0.4448, 0.9386], ["O", "8f", 0.2067, 0.13, 0.6649]], "relaxed_in": "r²SCAN", "starting_structure": "a calculated one from the Alexandria database"}, "ground_state": {"method": "r²SCAN", "program": "dft", "energy_above_hull_meV_per_atom": 23, "magnetic_order": "none"}, "notes_on_the_results": {"notes": ["The direction of the lowest principal value lies 11° from a.", "The conductivity would be 23% higher without four-phonon scattering, and 1% lower in the relaxation-time approximation.", "Our own correction for the longest sound waves, which phono3py's mesh samples poorly, gives 11% of the conductivity.", "A separate calculation of its harmonic spectrum, by frozen waves, found no imaginary mode at its own wavevectors.", "The remaining notes are on the crystal's structure and ground state.", "The crystal lies 23 meV per atom above another structure of this formula, one from the Materials Project in space group P2_1/c."]}, "run_times": {"this_property": ["Drawing of randomly displaced supercells: 4 s on 4 vCPUs (Intel Xeon).", "r²SCAN single point, 74 runs: from 9 s (96 atoms, 2 k-points) to 77 s (160 atoms, 6 k-points) on 16 vCPUs, summing to 30 min.", "r²SCAN DFPT permittivity and Born charges with their ground state (32 atoms, 24 k-points, further k-points of its own for the field's response): 19 s on 16 vCPUs (AMD EPYC).", "phono3py and FourPhonon, phonon Boltzmann transport with three-phonon scattering and randomly sampled four-phonon processes, after a fit of force constants to given forces (32 atoms, 210 three-phonon q-points): 11 min on 16 vCPUs (Intel Xeon).", "Together these used 11 vCPU-hours."]}}